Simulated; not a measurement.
{"formula": "BaCa(BO3)F", "space_group": "Cm", "property": "electronic permittivity and Born charges", "method": {"name": "HSE06 perturbation theory, with the ions held, on the structure from r²SCAN", "program": "dft", "known_error": "In our tests of HSE06 on 19 crystals without moments, the electronic permittivity was typically 2% from the measured one, and at worst 35% too low."}, "notes": ["The indices and the reflectance, at normal incidence, hold well below the gap and above the vibrations, and the polarisability is by Clausius and Mossotti's relation. A single permittivity is a mean over directions, and the single index and the reflectance follow from the mean electronic permittivity. The principal indices are listed lowest first, and the birefringence is their spread.", "Tensors have x along a and y in the plane of a and b, and a Born tensor is that of the atom at its site's listed position, with a row for each direction of the field. An element's sites are numbered in the structure's order.", "The structure's stability wasn't tested in HSE06.", "The remaining notes are on the crystal's structure and ground state.", "The gap in r²SCAN is typically 20 to 30% too narrow, by our tests."], "structure": {"cell": {"a": 8.764, "b": 15.894, "c": 4.416, "beta": 90.69}, "sites": [["Ba", "2a", 0, 0, 0], ["Ba", "4b", 0.0787, 0.3494, 0.9376], ["Ca", "2a", 0.3355, 0, 0.4914], ["Ca", "4b", 0.4087, 0.3056, 0.4378], ["B", "2a", 0.7095, 0, 0.4639], ["B", "4b", 0.2193, 0.1629, 0.4528], ["O", "2a", 0.5913, 0, 0.6677], ["O", "4b", 0.1203, 0.0951, 0.4674], ["O", "4b", 0.1611, 0.244, 0.4467], ["O", "4b", 0.2697, 0.4252, 0.3629], ["O", "4b", 0.3756, 0.1508, 0.4449], ["F", "2a", 0.3105, 0, 0.9903], ["F", "4b", 0.4001, 0.3069, 0.9363]], "relaxed_in": "r²SCAN", "starting_structure": "a calculated one from the Materials Project"}, "values": {"electronic_permittivity": 2.71, "refractive_index": 1.65, "principal_refractive_indices": [1.617, 1.656, 1.664], "birefringence": 0.047, "reflectance_below_the_gap": 0.06, "electronic_polarisability_Å3_per_formula_unit": 8.88, "electronic_permittivity_tensor": [[2.74, 0, -0.02], [0, 2.77, 0], [-0.02, 0, 2.62]], "born_charges_e": [{"site": "Ba1", "mean": 2.65, "tensor": [[2.7, 0, -0.12], [0, 2.41, 0], [-0.15, 0, 2.84]]}, {"site": "Ba2", "mean": 2.66, "tensor": [[2.44, 0.09, 0.1], [0.1, 2.58, -0.09], [0.12, -0.12, 2.95]]}, {"site": "Ca1", "mean": 2.32, "tensor": [[2.31, 0, 0.16], [0, 2.46, 0], [0.11, 0, 2.19]]}, {"site": "Ca2", "mean": 2.35, "tensor": [[2.48, 0.01, 0.05], [-0.02, 2.41, -0.07], [0.03, -0.04, 2.15]]}, {"site": "B1", "mean": 1.9, "tensor": [[1.69, 0, -1.19], [0, 2.66, 0], [-1.24, 0, 1.35]]}, {"site": "B2", "mean": 1.96, "tensor": [[2.8, 0.01, -0.06], [0.03, 2.81, -0.08], [-0.05, -0.05, 0.26]]}, {"site": "O1", "mean": -1.89, "tensor": [[-2.04, 0, 0.54], [0, -1.88, 0], [0.6, 0, -1.75]]}, {"site": "O2", "mean": -1.87, "tensor": [[-2.06, -0.39, -0.05], [-0.42, -2.32, -0.01], [-0.03, 0, -1.21]]}, {"site": "O3", "mean": -1.88, "tensor": [[-1.94, 0.26, 0.01], [0.26, -2.49, 0.02], [0, 0.01, -1.21]]}, {"site": "O4", "mean": -1.91, "tensor": [[-1.71, 0.3, 0.24], [0.3, -2.44, -0.26], [0.22, -0.28, -1.58]]}, {"site": "O5", "mean": -1.87, "tensor": [[-2.58, 0.06, 0], [0.09, -1.77, 0.06], [0, 0.02, -1.26]]}, {"site": "F1", "mean": -1.28, "tensor": [[-1.29, 0, 0.03], [0, -0.93, 0], [0.07, 0, -1.61]]}, {"site": "F2", "mean": -1.29, "tensor": [[-1.13, 0.14, 0.01], [0.15, -1.15, -0.02], [0, -0.03, -1.59]]}]}, "ground_state": {"method": "r²SCAN", "program": "dft", "energy_above_hull_meV_per_atom": 7, "magnetic_order": "none"}, "notes_on_the_results": {"notes": ["The remaining notes are on the crystal's structure and ground state.", "The crystal's relaxation began in space group P1 with 21 atoms in the primitive cell, and ended within 0.03 Å of the higher symmetry of space group Cm."]}, "run_times": {"this_property": ["HSE06 single point (21 atoms, 12 k-points): 22 s on 16 vCPUs (Intel Xeon).", "HSE06 DFPT permittivity and Born charges with their ground state (21 atoms, 12 k-points, further k-points of its own for the field's response): 68 s on 16 vCPUs (Intel Xeon).", "Together these used 24 vCPU-minutes."]}}